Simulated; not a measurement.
{"formula": "LaBi5O9", "space_group": "Cm", "property": "Seebeck coefficient against doping and temperature", "of": {"carriers": "holes"}, "method": {"name": "Boltzmann equation at a constant relaxation time, on HSE06's bands with spin–orbit coupling, as our own script fitted them to its levels and r²SCAN's", "program": "The DFT code and BoltzTraP2 26.3.1", "known_error": "In our only tests with gaps over 1 eV in r²SCAN, on three oxides and TiCoSb, whose gaps reach 2.2 eV, it fell short of all 14 measured coefficients, typically by a third. Our checks add no k-points between the lines that a note describes, so a value can occasionally be off by several times what they show, above all where many bands cross near an edge, as in a supercell."}, "notes": ["Each mass is that of one parabolic band with as many holes and the same conductivity or Seebeck coefficient.", "While one sign of carrier conducts, the coefficient depends on how the relaxation time changes with energy, and not on its length. The second set of values has scattering in proportion to the density of states, which in doped crystals missed measurements by more, nearly always falling short, and sometimes had the wrong sign.", "The highest power factor is sought among the dopings of 10¹⁷ to 10²¹ per cm³ that give the coefficient the carriers' own sign, and leave the Fermi level within 0.5 eV of the gap.", "Doping only moves the Fermi level in the static crystal's bands, which is crude at 10²¹ per cm³. Phonon drag and polarons are left out, and whether the crystal can be so doped or so heated isn't calculated.", "The remaining notes are on the crystal's structure and ground state.", "The gap in r²SCAN is typically 20 to 30% too narrow, by our tests."], "caution": "Some of these results are doubtful; see the notes after them.", "values": {"net_doping_per_cm3": [1e+18, 1e+19, 1e+20, 1e+21], "seebeck_coefficient_microvolt_per_K": {"300 K": [698, 499, 299, 81], "600 K": [721, 522, 322, 108], "900 K": [735, 536, 337, 127]}, "seebeck_coefficient_with_scattering_by_density_of_states_microvolt_per_K": {"300 K": [734, 535, 334, 109], "600 K": [743, 544, 344, 122], "900 K": [744, 546, 346, 128]}, "seebeck_coefficient_by_axis_microvolt_per_K": {"best conducting": {"300 K": [698, 499, 298, 81], "600 K": [720, 521, 321, 106], "900 K": [730, 532, 332, 120]}, "second": {"300 K": [null, null, null, null], "600 K": [null, null, null, null], "900 K": [932, 734, 535, 328]}, "third": {"300 K": [null, null, null, null], "600 K": [null, null, null, null], "900 K": [null, null, null, null]}}, "conductivity_over_relaxation_time_1e18_per_ohm_m_s": {"300 K": [0.0083, 0.083, 0.83, 8.1], "600 K": [0.0078, 0.078, 0.77, 7.2], "900 K": [0.0068, 0.068, 0.68, 6.1]}, "conductivity_over_relaxation_time_by_axis_1e18_per_ohm_m_s": {"best conducting": {"300 K": [0.025, 0.25, 2.5, 24], "600 K": [0.023, 0.23, 2.3, 21], "900 K": [0.02, 0.2, 2.0, 17]}, "second": {"300 K": [null, null, null, null], "600 K": [null, null, null, null], "900 K": [0.00041, 0.0041, 0.042, 0.57]}, "third": {"300 K": [null, null, null, null], "600 K": [null, null, null, null], "900 K": [null, null, null, null]}}, "fermi_level_below_the_valence_band_top_eV": {"300 K": [-0.17, -0.11, -0.05, 0.05], "600 K": [-0.36, -0.24, -0.12, 0.04], "900 K": [-0.56, -0.38, -0.2, 0.02]}, "conductivity_mass_in_electron_masses": {"300 K": [3.4, 3.4, 3.4, 3.5], "600 K": [3.6, 3.6, 3.6, 3.9], "900 K": [4.1, 4.1, 4.2, 4.7]}, "seebeck_mass_in_electron_masses": {"300 K": [4.9, 4.8, 4.7, 2.8], "600 K": [2.9, 2.9, 2.8, 2.0], "900 K": [2.2, 2.2, 2.1, 1.6]}, "highest_power_factor_over_relaxation_time_1e10_W_per_m_K2_s": {"300 K": 10, "600 K": 12, "900 K": 12}, "doping_at_that_power_factor_per_cm3": {"300 K": 3e+20, "600 K": 4e+20, "900 K": 5e+20}, "seebeck_coefficient_at_that_power_factor_microvolt_per_K": {"300 K": 191, "600 K": 191, "900 K": 196}, "gap_of_these_bands_eV": 2.22}, "structure": {"cell": {"a": 18.819, "b": 3.968, "c": 6.908, "beta": 97.45}, "sites": [["La", "2a", 0, 0, 0], ["Bi", "2a", 0.1577, 0, 0.3979], ["Bi", "2a", 0.3307, 0, 0.0764], ["Bi", "2a", 0.4778, 0, 0.4919], ["Bi", "2a", 0.6626, 0, 0.8857], ["Bi", "2a", 0.8267, 0, 0.6267], ["O", "2a", 0.0484, 0, 0.3526], ["O", "2a", 0.1464, 0, 0.055], ["O", "2a", 0.2764, 0, 0.7711], ["O", "2a", 0.3619, 0, 0.4539], ["O", "2a", 0.4463, 0, 0.1402], ["O", "2a", 0.5516, 0, 0.8506], ["O", "2a", 0.6541, 0, 0.557], ["O", "2a", 0.8605, 0, 0.9573], ["O", "2a", 0.9445, 0, 0.6534]], "relaxed_in": "r²SCAN", "starting_structure": "a calculated one from the Materials Project"}, "ground_state": {"method": "r²SCAN", "program": "dft", "energy_above_hull_meV_per_atom": 77, "magnetic_order": "none"}, "notes_on_the_results": {"notes": ["The bands are r²SCAN's, corrected by a fit to HSE06's own levels at 39 k-points. Near the edges the fit misses a point that is left out of it by about 2 meV, on average.", "The bands have a gap of 2.22 eV, against a gap of 1.61 eV in r²SCAN with spin–orbit coupling. HSE06 places f bands only roughly, so these results would be unreliable if the narrow f bands of La lay near a band edge, which this calculation doesn't tell.", "Within 0.3 eV of their top, the valence bands have maxima at the zone-boundary point k = (0.5, 0.5, 0) (one valley) and at Γ (one valley, 0.26 eV lower). Here k is in the reciprocal axes of the conventional cell. Valleys with a barrier of under 15 meV between them count as one. Where two bands cross, the interpolation can make the crossing look like a valley.", "The sums count the calculated bands' states within 1.2 eV of the band edges, with BoltzTraP2's limit on the Fermi function's argument (fd._FD_XMAX) set to 60. For the second set, our script finds the mean squared velocity at each energy in bins of 0.005 meV, on up to eight randomly shifted k-meshes.", "BoltzTraP2 interpolated the bands from 737 k-points that symmetry leaves distinct, and misses further points near the edges by about 1 meV. The crystal's lattice planes lie up to 9.3 Å apart, so each k-point near a band edge was put on a line of 16 across the zone, at right angles to those planes. As a check, the sums were repeated with lines of half as many, and with a Fourier series that is smoother from one line to the next, each time with other random shifts. That changes the given tables of Seebeck coefficients and conductivities by 1% or less, with a coefficient's size taken as at least 86 μV/K and at most 500. The values along an axis are null wherever it conducts under 2% as well as the best, since the fit's errors of a few meV can exceed the bands' own dispersion along it.", "The values without an axis are for grains of all orientations side by side. In so low a symmetry the axes are the conductivity's principal ones, which are found anew at each doping and temperature. It can conduct under 5% as well along the second and along the third as it does at best, so the coefficient there is of little use.", "The remaining notes are on the crystal's structure and ground state.", "The crystal's relaxation moved far from the starting structure."]}, "run_times": {"this_property": ["r²SCAN+SOC single point with band energies, 5 runs (15 atoms, 36 k-points): from 16 s (bands at 7 k-points) to 45 s (bands at 60 k-points) on 16 vCPUs (AMD EPYC), summing to 2.6 min.", "Gaussian-process model of a hybrid's correction to the bands, 3 runs: 1 to 2 s each on 4 vCPUs, summing to 5 s.", "HSE06+SOC single point with band energies, 3 runs (15 atoms, 25 k-points, light settings): from 3.5 min (bands at 9 k-points) to 3.6 min (bands at 12 k-points) on 16 vCPUs (AMD EPYC), summing to 11 min.", "r²SCAN+SOC single point with band energies, 6 runs (15 atoms, 36 k-points): from 66 s (bands at 99 k-points) to 3.0 min (bands at 100 k-points) on 16 vCPUs (Intel Xeon), summing to 15 min.", "BoltzTraP2, band interpolation and Boltzmann transport, 3 runs (15 atoms, 12 bands): from 17 s (376 irreducible k-points) to 20 s (737 irreducible k-points) on 4 vCPUs (AMD EPYC), summing to 56 s.", "BoltzTraP2, band interpolation and search for valleys (15 atoms, 12 bands, 146 irreducible k-points): 5 s on 4 vCPUs (AMD EPYC).", "Together these used 7.5 vCPU-hours."]}}